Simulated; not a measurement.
{"formula": "TaBS", "space_group": "P-3m1", "property": "orbital make-up of the electronic states", "method": {"name": "r²SCAN+rVV10, with Löwdin's projections of the states", "program": "our DFT code", "known_error": "In our tests on 61 crystals, our DFT code and VASP agreed within 0.05 eV on a centre and 1 point on a share nine times in ten, but another choice of orbitals often changes a share by 10 to 60% of itself, and typically moves a centre by 0.1 eV, or by 0.3 for an early metal's d and 0.7 for a metal's p."}, "notes": ["Our DFT code projects the states on free atoms' orbitals, made orthogonal by Löwdin's method, and our own script averages over energy, so counts and shares are approximate.", "A shell's centre is the mean energy of the middle 80% of its filled states, over all its element's atoms, and its marks are the means around their 10% and 90% points. Its count includes its share of the bonds, so a formally empty shell has one too.", "Energies are from the Fermi level, and states are counted down to −17 eV. A shell may have gaps between its marks, so its centre is a mean and needn't be a level. Weight in a distant band can pull a mark far out, and the centre too.", "Densities of states are of both spins, and are converged to about 5%, except beside narrow peaks and in dips. Those at the Fermi level are averaged over about 0.1 eV, so beside a steep edge they take in its tail.", "The rest of the states lies in shells that aren't named, such as most elements' outer s, or in no orbital, as between the atoms. Most metals' empty p shells aren't projected on, so their neighbours' counts and shares take in part of that weight.", "These states are calculated without spin–orbit coupling, which would split Ta 5d."], "caution": "The crystal's structure or ground state is in some doubt; see the notes after the results.", "structure": {"cell": {"a": 3.198, "c": 9.5}, "sites": [["Ta", "2c", 0, 0, 0.1651], ["B", "2d", "1/3", "2/3", 0.0012], ["S", "2d", "1/3", "2/3", 0.6639]], "relaxed_in": "r²SCAN+rVV10", "starting_structure": "a calculated one from the Alexandria database"}, "values": {"filled_shells": {"Ta 5d": {"electrons_per_atom": 3.9, "centre_eV": null, "lower_mark_eV": null, "upper_mark_eV": -1.3}, "B 2p": {"electrons_per_atom": 2.5, "centre_eV": null, "lower_mark_eV": null, "upper_mark_eV": -2.6}, "S 3p": {"electrons_per_atom": 4.3, "centre_eV": -3.8, "lower_mark_eV": -6.0, "upper_mark_eV": -1.8}}, "states_at_the_fermi_level_per_eV_per_atom": 0.16, "mean_states_per_eV_per_atom_in_ranges_from_the_fermi_level": {"−1.5 to 0 eV": 0.18, "−0.3 to 0 eV": 0.095, "0 to 0.3 eV": 0.21, "0 to 1.5 eV": 0.18}, "shares_at_the_fermi_level_percent": {"Ta 5d": 72, "S 3p": 16, "B 2p": 9, "the rest": 3}, "states_at_the_fermi_level_per_eV_per_atom_of_its_element": {"Ta 5d": 0.33, "B 2p": 0.043, "S 3p": 0.076}}, "ground_state": {"method": "r²SCAN+rVV10", "program": "our DFT code", "energy_above_hull_meV_per_atom": 17, "magnetic_order": "none"}, "notes_on_the_results": {"notes": ["Part of Ta 5d lies far down, among the s bands, which pull its lower mark down to −10.5 eV, and can pull its centre too, which comes out at −4.37 eV, so neither is given as a value.", "Part of B 2p lies far down, among the s bands, which pull its lower mark down to −10.8 eV, and can pull its centre too, which comes out at −6.12 eV, so neither is given as a value.", "Within 1.5 eV of the Fermi level the density of states, per eV and atom and averaged over about 0.1 eV, is highest (0.34) at the upper end of that range. Within 1.5 eV of the Fermi level it is lowest (0.088) at −0.20 eV.", "The remaining notes are on the crystal's structure and ground state.", "The crystal's relaxation began in space group C2/m with 6 atoms in the primitive cell, and ended within 0.03 Å of the higher symmetry of space group P-3m1.", "The crystal lies 17 meV per atom above another structure of this formula, one from our own calculations in space group R3m."]}, "run_times": {"this_property": ["Our DFT code, r²SCAN+rVV10 single point with density of states (6 atoms, 676 k-points, 4,032-point k-mesh for the density of states): 16 s on 16 vCPUs (AMD EPYC)."]}}